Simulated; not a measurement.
{"formula": "Ag3AsO4", "space_group": "P-43n", "property": "Pockels effect", "method": {"name": "r²SCAN perturbation theory for χ⁽²⁾, the Raman tensors, the Born charges and the vibrations at Γ, in a clamped cell at 0 K and at low optical frequency", "program": "The DFT code, with our own scripts for combining those by Veithen, Gonze and Ghosez's formula", "known_error": "The error of these figures isn't known, since our tests against measurement counted no such run."}, "notes": ["The remaining notes are on the crystal's structure and ground state.", "A real form can lie above another if it is made at high pressure or temperature. DFT can also misrank two forms, as r²SCAN puts rutile above anatase, and hcp Co above bcc.", "r²SCAN puts Cu's and Ag's filled d levels too high, so such a compound's gap is typically 0.8 to 1.5 eV too narrow, and can close."], "caution": "Some of these results are doubtful; see the notes after them.", "values": {"largest_r_pm_per_V": null, "largest_n3r_pm_per_V": null, "largest_n3r_over_the_permittivity_along_the_field_pm_per_V": null}, "structure": {"cell": {"a": 6.139}, "sites": [["Ag", "6c", 0.25, 0.5, 0], ["As", "2a", 0, 0, 0], ["O", "8e", 0.1601, 0.1601, 0.1601]], "relaxed_in": "r²SCAN", "starting_structure": "a calculated one from the Materials Project"}, "ground_state": {"method": "r²SCAN", "program": "dft", "energy_above_hull_meV_per_atom": 9, "magnetic_order": "none"}, "notes_on_the_results": {"notes": ["This run failed a check, so its figures are only in these notes, as calculated, and aren't given as values. In r²SCAN the gap is only 0.09 eV, which is too small for us to rely on a response of third order. In r²SCAN the least direct gap is only 0.22 eV, which is too small for us to rely on a response of third order. The program's own bound on the numerical error of its third-order response, in r²SCAN, stayed over a quarter of the largest entry on the meshes that were tried. In r²SCAN the gap is only 0.09 eV, which is too small for us to rely on the response to a field.", "No r is given. A vibration at Γ is imaginary, at 29i cm⁻¹, so in r²SCAN the crystal would distort, unless zero-point motion or heat holds it. The ions' response is given only at a minimum. That vibration's kinetic energy is 86% Ag. Moving the atoms along the vibration at 29i cm⁻¹ would lower the space group to R3c or Ccc2, or further, depending on how its components are combined.", "The electrons' response keeps r²SCAN's own gap, which is about 0.1 eV on its k-mesh, though a mesh can miss the band edges. Their part of r doesn't rest on the vibrations, and in its own best directions reaches 52.1 pm/V. Their refractive index at low frequency is 2.279.", "The k-points, the basis and the real-space grids leave an error of up to about 100% of the largest entry of χ⁽²⁾. That is the program's own bound, whose part from the k-points was 2 to 25 times the true error in our tests.", "The remaining notes are on the crystal's structure and ground state.", "The crystal lies 9 meV per atom above another structure of this formula, one built by analogy with a form of Ag₃VO₄, in space group C2/c."]}, "run_times": {"this_property": ["r²SCAN DFPT Raman tensors and χ⁽²⁾ with their ground state, 2 runs (16 atoms, 10×10×10 k-mesh for the field's response in a reduced basis): 10 min (5×5×5 k-mesh) and 11 min (4×4×4 k-mesh) on 16 vCPUs (AMD EPYC).", "r²SCAN DFPT Γ-point phonons, permittivity and Born charges with their ground state (16 atoms, 256 k-points, 600-point k-mesh for the field's response in a reduced basis): 8.3 min on 16 vCPUs (AMD EPYC).", "r²SCAN DFPT Γ-point phonons with their ground state (16 atoms, 686 k-points): 12 min on 16 vCPUs (AMD EPYC).", "Together these used 11 vCPU-hours."]}}